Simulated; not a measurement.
{"formula": "SrGa2Sb2O7", "space_group": "R32", "property": "Seebeck coefficient against doping and temperature", "of": {"carriers": "holes"}, "method": {"name": "Boltzmann equation at a constant relaxation time, on HSE06's bands with spin–orbit coupling, as our own script fitted them to its levels and r²SCAN's", "program": "The DFT code and BoltzTraP2 26.3.1", "known_error": "In our only tests with gaps over 1 eV in r²SCAN, on three oxides and TiCoSb, whose gaps reach 2.2 eV, it fell short of all 14 measured coefficients, typically by a third."}, "notes": ["BoltzTraP2 interpolated the bands from 149 k-points that symmetry leaves distinct, and misses further points near the edges by about 1 meV.", "Each mass is that of one parabolic band with as many holes and the same conductivity or Seebeck coefficient.", "The values without an axis are for grains of all orientations side by side.", "While one sign of carrier conducts, the coefficient depends on how the relaxation time changes with energy, and not on its length. The second set of values has scattering in proportion to the density of states, which in doped crystals missed measurements by more, nearly always falling short, and sometimes had the wrong sign.", "Doping only moves the Fermi level in the static crystal's bands, which is crude at 10²¹ per cm³. Phonon drag and polarons are left out, and whether the crystal can be so doped or so heated isn't calculated.", "The remaining notes are on the crystal's structure and ground state.", "The gap in r²SCAN is typically 20 to 30% too narrow, by our tests."], "structure": {"cell": {"a": 5.422, "c": 23.914}, "sites": [["Sr", "3a", 0, 0, 0], ["Ga", "6c", 0, 0, 0.4249], ["Sb", "6c", 0, 0, 0.2232], ["O", "3b", 0, 0, 0.5], ["O", "18f", 0.0102, 0.6267, 0.9343]], "relaxed_in": "r²SCAN", "starting_structure": "a calculated one, made by putting other elements into a structure from the Materials Project or the Crystallography Open Database and relaxing it with the learned potential PET-OMat"}, "values": {"net_doping_per_cm3": [1e+18, 1e+19, 1e+20, 1e+21], "seebeck_coefficient_microvolt_per_K": {"300 K": [560, 364, 181, 84], "600 K": [695, 498, 306, 154], "900 K": [773, 574, 379, 199]}, "seebeck_coefficient_with_scattering_by_density_of_states_microvolt_per_K": {"300 K": [494, 298, 118, -21], "600 K": [600, 402, 209, 45], "900 K": [676, 478, 282, 108]}, "seebeck_coefficient_by_axis_microvolt_per_K": {"a": {"300 K": [554, 357, 173, 81], "600 K": [693, 496, 306, 163], "900 K": [786, 588, 393, 218]}, "c": {"300 K": [564, 367, 185, 86], "600 K": [696, 498, 306, 149], "900 K": [765, 567, 371, 187]}}, "conductivity_over_relaxation_time_1e18_per_ohm_m_s": {"300 K": [0.018, 0.18, 1.7, 11], "600 K": [0.012, 0.12, 1.1, 8.4], "900 K": [0.0081, 0.081, 0.8, 6.8]}, "conductivity_over_relaxation_time_by_axis_1e18_per_ohm_m_s": {"a": {"300 K": [0.01, 0.1, 0.93, 5.1], "600 K": [0.0062, 0.062, 0.59, 4.3], "900 K": [0.0044, 0.044, 0.43, 3.7]}, "c": {"300 K": [0.034, 0.34, 3.2, 22], "600 K": [0.023, 0.23, 2.2, 17], "900 K": [0.016, 0.16, 1.5, 13]}}, "fermi_level_below_the_valence_band_top_eV": {"300 K": [-0.1, -0.04, 0.03, 0.15], "600 K": [-0.28, -0.16, -0.04, 0.1], "900 K": [-0.5, -0.32, -0.14, 0.05]}, "conductivity_mass_in_electron_masses": {"300 K": [1.6, 1.6, 1.7, 2.6], "600 K": [2.4, 2.4, 2.5, 3.4], "900 K": [3.5, 3.5, 3.5, 4.2]}, "seebeck_mass_in_electron_masses": {"300 K": [1.7, 1.7, 1.7, 2.9], "600 K": [2.4, 2.4, 2.5, 3.2], "900 K": [2.9, 2.9, 2.9, 3.2]}, "highest_power_factor_over_relaxation_time_1e10_W_per_m_K2_s": {"300 K": 7.5, "600 K": 20, "900 K": 27}, "doping_at_that_power_factor_per_cm3": {"300 K": 1e+21, "600 K": 1e+21, "900 K": 1e+21}, "seebeck_coefficient_at_that_power_factor_microvolt_per_K": {"300 K": 84, "600 K": 154, "900 K": 199}, "with_a_coefficient_of_at_least_100_microvolt_per_K": {"highest_power_factor_over_relaxation_time_1e10_W_per_m_K2_s": {"300 K": 6.1}, "doping_at_that_power_factor_per_cm3": {"300 K": 4e+20}, "seebeck_coefficient_at_that_power_factor_microvolt_per_K": {"300 K": 101}}, "gap_of_these_bands_eV": 4.32}, "ground_state": {"method": "r²SCAN", "program": "dft", "energy_above_hull_meV_per_atom": 32, "magnetic_order": "none"}, "notes_on_the_results": {"notes": ["The bands are r²SCAN's, corrected by a fit to HSE06's own levels at 35 k-points. Near the edges the fit misses a point that is left out of it by about 2 meV, on average.", "The bands have a gap of 4.32 eV, against a gap of 3.62 eV in r²SCAN with spin–orbit coupling.", "Within 0.3 eV of their top, the valence bands have maxima at Γ (one valley), at the zone-boundary point k = (0.5, 0, 0.5) (3 valleys, in one spin–orbit branch, 0.18 eV lower) and at a point near k = (0.3, 0.33, 0.57) (2 valleys, in one spin–orbit branch, 0.28 eV lower). Here k is in the reciprocal axes of the conventional cell. Valleys with a barrier of under 15 meV between them count as one. Where the coupling parts the spins, a valley that is named for a point may lie beside it.", "The highest power factor is sought among the dopings of 10¹⁷ to 10²¹ per cm³ that give the coefficient the carriers' own sign, and leave the Fermi level within 0.5 eV of the gap. At 300, 600 and 900 K it is still rising at one of those limits. At 300 K its coefficient is under 100 μV/K in size, so the carriers' own conduction of heat would leave a poor thermoelectric."]}, "run_times": {"this_property": ["r²SCAN+SOC single point with band energies, 5 runs (12 atoms, 49 k-points): from 8 s (bands at 8 k-points) to 71 s (bands at 118 k-points) on 16 vCPUs (Intel Xeon), summing to 2.4 min.", "r²SCAN+SOC single point with band energies (12 atoms, 49 k-points, bands at 5 k-points): 45 s on 4 vCPUs (Intel Xeon).", "Gaussian-process model of a hybrid's correction to the bands, 3 runs: 1 s each on 4 vCPUs (AMD EPYC), summing to 3 s.", "HSE06+SOC single point with band energies, 2 runs (12 atoms, 25 k-points, light settings): 2.3 min (bands at 18 k-points) and 5.8 min (bands at 12 k-points) on 16 vCPUs.", "BoltzTraP2, band interpolation and Boltzmann transport (12 atoms, 14 bands, 149 irreducible k-points): 4 s on 4 vCPUs (AMD EPYC).", "BoltzTraP2, band interpolation and search for valleys (12 atoms, 14 bands, 149 irreducible k-points): 2 s on 4 vCPUs (AMD EPYC).", "Together these used 2.9 vCPU-hours."]}}